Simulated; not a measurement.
{"formula": "NaBaLaBr6", "space_group": "P-31c", "property": "spin–orbit splittings at the band edges", "method": {"name": "r²SCAN with spin–orbit coupling", "program": "dft", "known_error": "In our tests on 11 semiconductors with no atom heavier than tellurium, r²SCAN's split-off energies were typically 5% under the measured ones (in Carrier and Wei, arXiv:cond-mat/0403409), while its gaps are usually too narrow, and its spin splittings have had only one test against measurement (Sakano et al., arXiv:1205.3005)."}, "notes": ["The bands, and so the gap, were made self-consistent with spin–orbit coupling, with no atom moved.", "The crystal has an inversion, which with time reversal keeps every level twofold, so no band's spins are split.", "The remaining notes are on the crystal's structure and ground state.", "The gap of a halide in r²SCAN+rVV10 is typically 25 to 35% too narrow, by our tests."], "structure": {"cell": {"a": 7.496, "c": 13.727}, "sites": [["Na", "2c", "1/3", "2/3", 0.25], ["Ba", "2b", 0, 0, 0], ["La", "2d", "2/3", "1/3", 0.25], ["Br", "12i", -0.0018, 0.3573, 0.6284]], "relaxed_in": "r²SCAN+rVV10", "starting_structure": "a calculated one from the Alexandria database"}, "values": {"r²SCAN_gap_without_the_coupling_eV": 4.46, "r²SCAN_gap_with_the_coupling_eV": 4.29, "valence_top_at": "Γ", "conduction_bottom_at": "M", "valence_spin_splitting_meV": 0, "valence_spin_splitting_coefficient_α_eV_Å": 0, "conduction_spin_splitting_meV": 0, "conduction_spin_splitting_coefficient_α_eV_Å": 0}, "ground_state": {"method": "r²SCAN+rVV10", "program": "dft", "energy_above_hull_meV_per_atom": 87, "magnetic_order": "none"}, "notes_on_the_results": {"notes": ["Without the coupling, neither edge is a threefold level that lies clear of the other bands, so no split-off energy is given."]}, "run_times": {"this_property": ["r²SCAN single point, 2 runs (18 atoms): 10 s (18 k-points) and 29 s (75 k-points) on 4 vCPUs (Intel Xeon).", "r²SCAN single point with band energies, 2 runs (18 atoms, 18 k-points): 8 s (bands at 30 k-points) and 9 s (bands at 19 k-points) on 16 vCPUs.", "r²SCAN+SOC single point with band energies (18 atoms, 18 k-points, with a search for the band edges over many further k-points): 31 s on 16 vCPUs (Intel Xeon).", "Together these used 15 vCPU-minutes."]}}